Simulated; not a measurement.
{"formula": "Cs2Ti5O11", "space_group": "C2/m", "property": "elastic stiffness", "method": {"name": "r²SCAN, from the stresses under strains of about 1% with the atoms relaxed, at 0 K", "program": "dft", "known_error": "In our tests of r²SCAN on semiconductors and insulators without moments, the bulk modulus was typically 6% from the measured one (167 crystals), and the shear modulus 4%, mostly too high (57)."}, "notes": ["The constants are the independent ones, in Voigt's notation, with x along a and y in the plane of a and b.", "The first three moduli are a polycrystal's, as Hill's means of Reuss's and Voigt's bounds, and they give the sound speeds and the Debye temperature. The hydrostatic bulk modulus is a single crystal's, in the limit of zero pressure. The minimum conductivity is Cahill's estimate of what vibrations alone would carry in the same solid fully disordered, at high temperature, and isn't the crystal's.", "An elastically stable crystal can still have unstable vibrations.", "The remaining notes are on the crystal's structure and ground state.", "In a wide-gap oxide of Ti, V, Nb, Ta, Mo or W, the gap in r²SCAN is typically 0 to 15% below the measured edge of absorption, by our tests."], "caution": "Some of these results are doubtful; see the notes after them.", "values": {"bulk_modulus_GPa": 52.1, "shear_modulus_GPa": 23.7, "young_modulus_GPa": 61.8, "poisson_ratio": 0.3, "elastically_stable": true, "elastic_constants_GPa": {"C11": 42.3, "C12": 30.6, "C13": 43.4, "C22": 184, "C23": 44.5, "C33": 109, "C44": 49.5, "C55": 25.9, "C66": 20.9, "C15": 2.7, "C25": -2.6, "C35": -26.5, "C46": -17.5}, "density_g_per_cm3": 4.0, "hydrostatic_bulk_modulus_GPa": 40.6, "bulk_modulus_bounds_GPa": [40.6, 63.6], "shear_modulus_bounds_GPa": [13.7, 33.7], "universal_anisotropy_index": 7.9, "bulk_over_shear_modulus": 2.2, "young_moduli_along_x_y_z_GPa": [15.8, 159, 31.2], "linear_compressibilities_along_x_y_z_per_TPa": [26.4, 1.82, -3.58], "longitudinal_sound_speed_km_per_s": 4.57, "transverse_sound_speed_km_per_s": 2.43, "mean_sound_speed_km_per_s": 2.72, "debye_temperature_K": 323, "minimum_lattice_thermal_conductivity_W_per_m_K": 0.84}, "structure": {"cell": {"a": 22.633, "b": 3.804, "c": 14.943, "beta": 118.55}, "sites": [["Cs", "4i", 0.0223, 0, 0.3344], ["Cs", "4i", 0.0915, 0, 0.0265], ["Ti", "4i", 0.2478, 0, 0.8637], ["Ti", "4i", 0.2805, 0, 0.6839], ["Ti", "4i", 0.3086, 0, 0.506], ["Ti", "4i", 0.3388, 0, 0.3298], ["Ti", "4i", 0.3655, 0, 0.1443], ["O", "4i", 0.1595, 0, 0.8598], ["O", "4i", 0.1888, 0, 0.6893], ["O", "4i", 0.2167, 0, 0.5168], ["O", "4i", 0.2448, 0, 0.346], ["O", "4i", 0.2717, 0, 0.1709], ["O", "4i", 0.3074, 0, 0.9927], ["O", "4i", 0.3188, 0, 0.8184], ["O", "4i", 0.3486, 0, 0.6458], ["O", "4i", 0.3768, 0, 0.4744], ["O", "4i", 0.4044, 0, 0.2992], ["O", "4i", 0.4415, 0, 0.1464]], "relaxed_in": "r²SCAN", "starting_structure": "a calculated one from the Materials Cloud three-dimensional crystals database, as copied in the data set Massive Atomic Diversity"}, "ground_state": {"method": "r²SCAN", "program": "dft", "energy_above_hull_meV_per_atom": 0, "magnetic_order": "none"}, "notes_on_the_results": {"notes": ["The crystal is so anisotropic that its polycrystal's moduli are only a rough guide."]}, "run_times": {"this_property": ["r²SCAN relaxation in a fixed cell for the elastic constants, 9 runs (36 atoms, 48 k-points): from 15 s (3 steps) to 1.8 min (8 steps) on 16 vCPUs, summing to 12 min."]}}